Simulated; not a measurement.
{"formula": "Rb4Au2AsP", "space_group": "Amm2", "property": "effective masses", "method": {"name": "r²SCAN+rVV10 without spin–orbit coupling or phonons, as the bare bands' conductivity masses, averaged over each edge's carriers at 300 K", "program": "The DFT code and BoltzTraP2 26.3.1", "known_error": "In our tests against HSE06 with spin–orbit coupling, r²SCAN's mean masses were 8% off for the electrons of 12 semiconductors and 13% off for the holes of nine, which were mostly too light."}, "notes": ["A carrier's mass is the harmonic mean over directions.", "The distance to the next band is the least at one k-point, among the states within 0.1 eV of the edge.", "A density-of-states mass gives the effective density of states at 300 K, and can lie under the conductivity mass where a band isn't parabolic.", "Spin–orbit coupling on its heavy atoms can change the masses markedly.", "The remaining notes are on the crystal's structure and ground state.", "The gap in r²SCAN+rVV10 is typically 20 to 30% too narrow, by our tests."], "values": {"electron_mass_mₑ": 0.35, "electron_masses_by_direction_mₑ": {"along a": 0.19, "along b": 0.55, "along c": 0.67}, "electron_density_of_states_mass_mₑ": 0.4, "effective_density_of_conduction_states_at_300_K_per_cm3": 6.4e+18, "conduction_bottom_at": "Γ", "distance_to_the_next_conduction_band_eV": 0.53, "hole_mass_mₑ": 2.0, "hole_masses_by_direction_mₑ": {"along b": 1.7, "along c": 1.8, "along a": 2.7}, "hole_density_of_states_mass_mₑ": 1.8, "effective_density_of_valence_states_at_300_K_per_cm3": 5.9e+19, "valence_top_at": "Γ", "distance_to_the_next_valence_band_eV": 0.72}, "structure": {"cell": {"a": 6.332, "b": 10.263, "c": 7.64}, "sites": [["Rb", "4d", 0, 0.1702, 0], ["Rb", "4e", 0.5, 0.1715, 0.2984], ["Au", "4c", 0.2538, 0, 0.6567], ["As", "2a", 0, 0, 0.4044], ["P", "2b", 0.5, 0, 0.8942]], "relaxed_in": "r²SCAN+rVV10", "starting_structure": "a calculated one from the Open Quantum Materials Database"}, "ground_state": {"method": "r²SCAN+rVV10", "program": "dft", "energy_above_hull_meV_per_atom": 0, "magnetic_order": "none"}, "run_times": {"this_property": ["r²SCAN+rVV10 single point with band energies (8 atoms, 36 k-points, bands at 48 k-points): 30 s on 4 vCPUs (Intel Xeon).", "r²SCAN+rVV10 single point with band energies, 5 runs (8 atoms, 36 k-points): from 14 s (bands at 320 k-points) to 33 s (bands at 266 k-points) on 16 vCPUs (Intel Xeon), summing to 1.8 min.", "BoltzTraP2, band interpolation and Boltzmann transport (8 atoms, 3 bands, 720 irreducible k-points): 18 s on 4 vCPUs (Intel Xeon).", "Together these used 32 vCPU-minutes."]}}